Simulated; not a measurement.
{"formula": "BaCaCuS3", "space_group": "C2/m", "property": "electric field gradients and quadrupole couplings", "method": {"name": "r²SCAN", "program": "dft", "known_error": "In our tests on 74 crystals, none a known magnet or with a U, 83 quadrupole couplings lay typically 10% from the measured ones, but small ones can be far off, and in four salts with nearly degenerate d orbitals Fe's Mössbauer splittings were mostly 1.6 to 3 times too large."}, "notes": ["The gradients are for atoms at rest. Vzz is the tensor's principal value of largest size. A coupling is the size of eQVzz/h, for the isotope's tabulated quadrupole moment Q (Stone, IAEA, INDC(NDS)-0833, 2021). A site's number counts its element's sites in the structure's order.", "The gradients are those of the magnetic state, whose order, uneven filling of the orbitals or slight distortion can give a site a gradient or an asymmetry that the structure's symmetry forbids. Where it makes a site's atoms differ, the largest is given. An NQR line leaves out the hyperfine field of that order, which would split it.", "The remaining notes are on the crystal's structure and ground state.", "r²SCAN can give a metal moments that are too large, or that the real one lacks, and can choose the wrong order."], "caution": "Some of these results are doubtful; see the notes after them.", "structure": {"cell": {"a": 13.569, "b": 4.082, "c": 10.459, "beta": 91.67}, "sites": [["Ba", "4i", 0.254, 0, 0.2638], ["Ca", "2a", 0, 0, 0], ["Ca", "2c", 0, 0, 0.5], ["Cu", "4i", 0.4732, 0, 0.7435], ["S", "4i", 0.0656, 0, 0.7526], ["S", "4i", 0.3677, 0, 0.5686], ["S", "4i", 0.3691, 0, 0.9108]], "relaxed_in": "r²SCAN", "starting_structure": "a calculated one from the Alexandria database"}, "values": {"sites": {"Ba": {"Vzz_1e21_V_per_m2": 3.48, "asymmetry": 0.28, "isotope": "137Ba", "quadrupole_coupling_size_MHz": 19.9, "highest_NQR_line_MHz": 10.1}, "Ca1": {"Vzz_1e21_V_per_m2": -0.69, "asymmetry": 0.85, "isotope": "43Ca", "quadrupole_coupling_size_MHz": 0.683, "highest_NQR_line_MHz": 0.135}, "Ca2": {"Vzz_1e21_V_per_m2": 0.55, "asymmetry": 0.7, "isotope": "43Ca", "quadrupole_coupling_size_MHz": 0.547, "highest_NQR_line_MHz": 0.111}, "Cu": {"Vzz_1e21_V_per_m2": 6.5, "asymmetry": 0.85, "Vzz_axis": "towards a neighbouring S", "isotope": "63Cu", "quadrupole_coupling_size_MHz": 34.6, "highest_NQR_line_MHz": 19.3}, "S1": {"Vzz_1e21_V_per_m2": 5.92, "asymmetry": 0.44, "isotope": "33S", "quadrupole_coupling_size_MHz": 9.93, "highest_NQR_line_MHz": 5.12}, "S2": {"Vzz_1e21_V_per_m2": 7.91, "asymmetry": 0.18, "isotope": "33S", "quadrupole_coupling_size_MHz": 13.3, "highest_NQR_line_MHz": 6.67}, "S3": {"Vzz_1e21_V_per_m2": 11.1, "asymmetry": 0.05, "isotope": "33S", "quadrupole_coupling_size_MHz": 18.6, "highest_NQR_line_MHz": 9.31}}}, "ground_state": {"method": "r²SCAN", "program": "dft", "energy_above_hull_meV_per_atom": 73, "magnetic_order": "antiferromagnetic", "kind_of_order_is_decided_in_this_method": false}, "notes_on_the_results": {"notes": ["By Löwdin's projections, Cu's d orbitals hold 9.58 electrons, and dxy + dx²−y² − (dxz + dyz)/2 − dz² is +0.15, with z along the axis of Vzz. These counts move charge from anions to cations, so they compare only between sites with like neighbours, and to about 0.03 electron. A positive imbalance makes Vzz more positive, but uneven p orbitals, which aren't counted, often outweigh it.", "At Ba, Ca1, Ca2, S1, S2 and S3, a coarser mesh of k-points may change the gradient by up to a quarter, or by 0.04 × 10²¹ V/m² where it is small.", "Where the asymmetry is near 1, Vzz's sign and axis say little.", "The remaining notes are on the crystal's structure and ground state.", "The crystal's relaxation began in space group Cmcm with 12 atoms in the primitive cell, and didn't keep that symmetry.", "The magnetic order is undecided, since the lowest states are too close to rank with confidence."]}, "run_times": {"this_property": ["r²SCAN single point with electric field gradients, 2 runs (24 atoms, spin-polarised): 2.2 min (160 k-points) and 3.9 min (375 k-points) on 16 vCPUs (AMD EPYC).", "r²SCAN single point (24 atoms, 160 k-points, spin-polarised): 2.3 min on 16 vCPUs (AMD EPYC).", "Together these used 2.2 vCPU-hours."]}}